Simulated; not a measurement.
{"formula": "C8H8ClN3O5Ru", "space_group": "P-1", "property": "Mössbauer parameters", "of": {"nucleus": "99Ru"}, "method": {"name": "r²SCAN+rVV10", "program": "dft", "known_error": "In our tests its isomer shifts missed 11 measured ones by 0.06 mm/s on average, of a range of 1.9."}, "notes": ["The parameters are for atoms at rest. Velocities are for the γ ray of 89.4 keV. The coupling is eQVzz, for the excited level's tabulated quadrupole moment Q of +231 mb (Stone, IAEA, INDC(NDS)-0833, 2021).", "The isomer shift is against Ru metal, from the density at the nucleus by a straight line that is fitted to the measured shifts of 11 sites. Four of those are complex ions, which we calculated in salts of our own choice. We haven't compared this nucleus's calculated couplings with measured ones.", "Where the asymmetry is near 1, the signs and Vzz's axis say little.", "The remaining notes are on the crystal's structure and ground state.", "In a crystal of molecules, the gap in r²SCAN+rVV10 was typically 35 to 45% narrower than by G₀W₀ in our tests."], "values": {"sites": {"Ru": {"isomer_shift_mm_per_s": -0.06, "quadrupole_coupling_mm_per_s": 0.56, "Vzz_1e21_V_per_m2": 7.23, "asymmetry": 0.91, "Vzz_axis": "towards a neighbouring C"}}}, "structure": {"cell": {"a": 6.274, "b": 7.887, "c": 11.509, "alpha": 95.46, "beta": 89.7, "gamma": 93.92}, "sites": [["Ru", "2i", 0.0169, 0.2162, 0.2334], ["C", "2i", 0.0065, 0.4379, 0.6489], ["C", "2i", 0.1668, 0.2836, 0.105], ["C", "2i", 0.1864, 0.5079, 0.3975], ["C", "2i", 0.1998, 0.8972, 0.8602], ["C", "2i", 0.1893, 0.0061, 0.225], ["C", "2i", 0.263, 0.737, 0.128], ["C", "2i", 0.2807, 0.2968, 0.6933], ["C", "2i", 0.2935, 0.4556, 0.7548], ["O", "2i", 0.1307, 0.8799, 0.1424], ["O", "2i", 0.2639, 0.3255, 0.0263], ["O", "2i", 0.3388, 0.9643, 0.9144], ["O", "2i", 0.3425, 0.9925, 0.2891], ["O", "2i", 0.4079, 0.2956, 0.4002], ["N", "2i", 0.0992, 0.2885, 0.6278], ["N", "2i", 0.1233, 0.5417, 0.7264], ["N", "2i", 0.2323, 0.3563, 0.3566], ["H", "2i", 0.045, 0.1887, 0.57], ["H", "2i", 0.1878, 0.6503, 0.0587], ["H", "2i", 0.2676, 0.6747, 0.2084], ["H", "2i", 0.2844, 0.5848, 0.463], ["H", "2i", 0.3826, 0.1917, 0.6906], ["H", "2i", 0.4124, 0.5114, 0.8169], ["H", "2i", 0.4054, 0.1736, 0.3639], ["H", "2i", 0.4242, 0.7791, 0.1033], ["Cl", "2i", 0.1643, 0.882, 0.5945]], "relaxed_in": "r²SCAN+rVV10", "starting_structure": "a measured one from the Crystallography Open Database"}, "ground_state": {"method": "r²SCAN+rVV10", "program": "dft", "energy_above_hull_meV_per_atom": 246, "magnetic_order": "none"}, "notes_on_the_results": {"notes": ["By Löwdin's projections, Ru's d orbitals hold 6.94 electrons, and dxy + dx²−y² − (dxz + dyz)/2 − dz² is +0.14, with z along the axis of Vzz. These counts move charge from anions to cations, so they compare only between sites with like neighbours, and to about 0.03 electron. A positive imbalance makes Vzz more positive, but uneven p orbitals, which aren't counted, often outweigh it."]}, "run_times": {"this_property": ["r²SCAN+rVV10 single point with electric field gradients (52 atoms, 80 k-points): 44 s on 16 vCPUs (Intel Xeon).", "r²SCAN+rVV10 single point (52 atoms, 80 k-points): 51 s on 16 vCPUs (Intel Xeon).", "Together these used 25 vCPU-minutes."]}}